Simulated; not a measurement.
{"formula": "Cs2CeSm2S6", "space_group": "C2/m", "property": "band gap", "method": {"name": "HSE06, without phonons or spin–orbit coupling", "program": "our DFT code", "known_error": "In our three tests on gaps that end in an empty f level, HSE06 without spin–orbit coupling lay 0 to 1.1 eV above the measured optical gap."}, "notes": ["Real 4f levels can lie within the gap, and absorb light below it.", "Coordinates of k are in the reciprocal axes of the conventional cell.", "The remaining notes are on the crystal's structure and ground state.", "Sm is calculated as trivalent, with its 4f electrons held in the core, so their moment and levels are left out. Its PAW file is pslibrary's, regenerated with an added f projector that was set by agreement with VASP.", "r²SCAN leaves the 4f electron of trivalent Ce at the Fermi level, which can make an insulator a metal. A partly filled 4f shell has several states in r²SCAN, and a calculation can end in one that is up to 0.1 eV per atom above the lowest. Sm's empty 4f level may really lie below the conduction band, and narrow the gap."], "caution": "The crystal's structure or ground state is in some doubt; see the notes after the results.", "values": {"band_gap_eV": 2.53, "gap_type": "direct", "valence_top_at": "zone-boundary point k = (0, 1, 0)", "conduction_bottom_at": "zone-boundary point k = (0, 1, 0)", "least_direct_gap_eV": 2.53}, "structure": {"cell": {"a": 7.092, "b": 12.26, "c": 8.506, "beta": 106.42}, "sites": [["Cs", "4g", 0, 0.1691, 0], ["Ce", "2c", 0, 0, 0.5], ["Sm", "4h", 0, 0.3338, 0.5], ["S", "4i", 0.2631, 0, 0.3195], ["S", "8j", 0.2237, 0.1636, 0.6806]], "relaxed_in": "r²SCAN+rVV10", "starting_structure": "a calculated one from the Alexandria database"}, "ground_state": {"method": "r²SCAN+rVV10", "program": "our DFT code", "energy_above_hull_meV_per_atom": 25, "band_gap_eV": 1.45, "magnetic_order_without_the_4f_moments_of_Sm": "none"}, "repeats": [{"of": "relaxation and ground state", "report": ["VASP relaxed Cs₂CeSm₂S₆ again in r²SCAN+rVV10, from our DFT code's structure but with its own starting spins, with VASP's own PAW files and energies of the elements. Our DFT code's values are in brackets.", "It has space group C2/m, with a = 7.103 Å (7.092 Å), b = 12.283 Å (12.260 Å), c = 8.505 Å (8.506 Å), β = 106.46° (106.42°), and no atom shifted by more than 0.002 Å within the cell.", "Formation energy: −2.116 eV per atom (−2.115).", "Volume: 32.35 Å³ per atom (32.25).", "Gap in HSE06: 2.50 eV (2.53).", "Gap in r²SCAN+rVV10: 1.42 eV (1.45).", "For the gap, VASP ran HSE06 on a coarse k-mesh. Its gap is corrected by the change in our DFT code's from that mesh to the ground state's, which is under 0.01 eV.", "VASP holds the 4f electrons of Sm in the core too. The f projector that our DFT code uses there was set by agreement with VASP, so this repeat isn't wholly independent."], "run_times": {"this_calculation": ["The learned potential PET-OMat, finite-difference Hessian to precondition DFT's relaxation (11 atoms): 13 s on 4 vCPUs (AMD EPYC).", "Our DFT code, HSE06 single point with band energies (11 atoms, 8 k-points, bands at 1 k-point): 48 s on 16 vCPUs (Intel Xeon)."]}}], "notes_on_the_results": {"notes": ["The remaining notes are on the crystal's structure and ground state.", "Its Ce comes out tetravalent, with no moment, which is doubtful in a compound without N, O, F or Cl: in our tests Ce was trivalent in all 30 such compounds that had a gap and a measured structure, though most of their formulas ask for that. So the real crystal, if it exists, may have moments on Ce, and then a narrower gap or none, whatever the method's usual error."]}, "run_times": {"this_property": ["Our DFT code, HSE06 single point with band energies (11 atoms, 48 k-points, bands at 3 k-points): 3.3 min on 16 vCPUs (Intel Xeon)."]}}